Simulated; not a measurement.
{"series": "Al adatoms on Ag(111), under strain", "what_changes": "the biaxial strain", "about": "These values are gathered from the members' own records, and the series may have further members that aren't given here. A pair of members is compared in the methods that have both. The methods disagree on it if two put it in opposite orders, each by more than any stated margin, and it's otherwise too close to tell if one is within that margin. Signs are counted likewise. A percentage is null where the mean size is within the margin. Agreement between methods doesn't show that they're right.", "quantities": [{"quantity": "barrier for hopping, in the easiest direction, in eV", "methods_and_checks": [{"for": ["3% of biaxial compression", "1.5% of biaxial compression", "1.5% of biaxial tension", "3% of biaxial tension"], "about": "Plane-wave PAW in the DFT code. Sites and paths were searched on a learned potential that was corrected to each member's first method, and were converged in every semilocal one, while any hybrid's values are single points. A barrier for hopping is the highest saddle on the lowest route that was found from the adatom's lowest site to a copy of it, less that site's energy. On flat faces, mostly of metals, r²SCAN+rVV10's barriers have a median error of 26% against 87 measurements, which misses our mark of 20%. No strained, capped, alloyed or partly covered metal was among them."}, {"for": ["no strain"], "about": "Plane-wave PAW in the DFT code. Sites and paths were searched on a learned potential that was corrected to each member's first method, and were converged in every semilocal one, while any hybrid's values are single points. A barrier for hopping is the highest saddle on the lowest route that was found from the adatom's lowest site to a copy of it, less that site's energy. On flat faces, mostly of metals, r²SCAN+rVV10's barriers have a median error of 26% against 87 measurements, which misses our mark of 20%."}], "members": [{"member": "3% of biaxial compression", "r²SCAN+rVV10": 0.057, "PBEsol": 0.065, "RPBE": 0.044}, {"member": "1.5% of biaxial compression", "r²SCAN+rVV10": 0.062, "PBEsol": 0.071, "RPBE": 0.048}, {"member": "no strain", "r²SCAN+rVV10": 0.065, "PBEsol": 0.072, "RPBE": 0.049}, {"member": "1.5% of biaxial tension", "r²SCAN+rVV10": 0.059, "PBEsol": 0.064, "RPBE": 0.033}, {"member": "3% of biaxial tension", "r²SCAN+rVV10": 0.035, "PBEsol": 0.04, "RPBE": 0.006}], "agreement": {"margin": 0.02, "all methods": {"on_each_member's_sign": {"agree": 4, "disagree": 0, "too_close_to_tell": 1}, "on_each_pair's_order": {"agree": 4, "disagree": 0, "too_close_to_tell": 6}}, "PBEsol against r²SCAN+rVV10": {"on_each_member's_sign": {"agree": 5, "disagree": 0}, "on_each_pair's_order": {"agree": 4, "disagree": 0, "too_close_to_tell": 6}, "mean_difference": 0.0068, "mean_absolute_difference_as_percent_of_the_mean_size": 12.2, "mean_absolute_difference_in_changes_between_members_as_percent_of_their_mean_size": null}, "RPBE against r²SCAN+rVV10": {"on_each_member's_sign": {"agree": 4, "disagree": 0, "too_close_to_tell": 1}, "on_each_pair's_order": {"agree": 4, "disagree": 0, "too_close_to_tell": 6}, "mean_difference": -0.0196, "mean_absolute_difference_as_percent_of_the_mean_size": 35.3, "mean_absolute_difference_in_changes_between_members_as_percent_of_their_mean_size": null}}}, {"quantity": "barrier for exchange with a surface atom, in eV", "methods_and_checks": ["Plane-wave PAW in the DFT code. Sites and paths were searched on a learned potential that was corrected to each member's first method, and were converged in every semilocal one, while any hybrid's values are single points. In an exchange the adatom takes a surface atom's place, and that atom becomes the adatom. On flat faces, mostly of metals, r²SCAN+rVV10's barriers have a median error of 26% against 87 measurements, which misses our mark of 20%. No strained, capped, alloyed or partly covered metal was among them."], "members": [{"member": "3% of biaxial compression", "r²SCAN+rVV10": 0.638, "PBEsol": 0.717, "RPBE": 0.379}, {"member": "1.5% of biaxial tension", "r²SCAN+rVV10": 0.615, "PBEsol": 0.678, "RPBE": 0.325}, {"member": "3% of biaxial tension", "r²SCAN+rVV10": 0.493, "PBEsol": 0.54, "RPBE": 0.223}], "agreement": {"margin": 0.02, "all methods": {"on_each_member's_sign": {"agree": 3, "disagree": 0}, "on_each_pair's_order": {"agree": 3, "disagree": 0}}, "PBEsol against r²SCAN+rVV10": {"on_each_member's_sign": {"agree": 3, "disagree": 0}, "on_each_pair's_order": {"agree": 3, "disagree": 0}, "mean_difference": 0.063, "mean_absolute_difference_as_percent_of_the_mean_size": 10.8, "mean_absolute_difference_in_changes_between_members_as_percent_of_their_mean_size": 22.1}, "RPBE against r²SCAN+rVV10": {"on_each_member's_sign": {"agree": 3, "disagree": 0}, "on_each_pair's_order": {"agree": 3, "disagree": 0}, "mean_difference": -0.273, "mean_absolute_difference_as_percent_of_the_mean_size": 46.9, "mean_absolute_difference_in_changes_between_members_as_percent_of_their_mean_size": 21.4}}}, {"quantity": "adsorption energy, in eV", "methods_and_checks": ["Plane-wave PAW in the DFT code. Sites and paths were searched on a learned potential that was corrected to each member's first method, and were converged in every semilocal one, while any hybrid's values are single points. An adsorption energy is from the clean slab and the free atom, and is negative where the atom binds. Against 26 measured adsorption energies of metal atoms, nearly all on metals, r²SCAN+rVV10's median error is 26% (0.53 eV; always guessing the measured median gives 15%), and it binds too strongly in 21. That misses our mark of 10%."], "members": [{"member": "3% of biaxial compression", "r²SCAN+rVV10": -2.569, "PBEsol": -2.779, "RPBE": -1.991}, {"member": "1.5% of biaxial compression", "r²SCAN+rVV10": -2.603, "PBEsol": -2.859, "RPBE": -2.002}, {"member": "no strain", "r²SCAN+rVV10": -2.641, "PBEsol": -2.897, "RPBE": -2.029}, {"member": "1.5% of biaxial tension", "r²SCAN+rVV10": -2.665, "PBEsol": -2.905, "RPBE": -2.055}, {"member": "3% of biaxial tension", "r²SCAN+rVV10": -2.711, "PBEsol": -2.933, "RPBE": -2.134}], "agreement": {"margin": 0.02, "all methods": {"on_each_member's_sign": {"agree": 5, "disagree": 0}, "on_each_pair's_order": {"agree": 8, "disagree": 0, "too_close_to_tell": 2}}, "PBEsol against r²SCAN+rVV10": {"on_each_member's_sign": {"agree": 5, "disagree": 0}, "on_each_pair's_order": {"agree": 9, "disagree": 0, "too_close_to_tell": 1}, "mean_difference": -0.237, "mean_absolute_difference_as_percent_of_the_mean_size": 9.0, "mean_absolute_difference_in_changes_between_members_as_percent_of_their_mean_size": 36.4}, "RPBE against r²SCAN+rVV10": {"on_each_member's_sign": {"agree": 5, "disagree": 0}, "on_each_pair's_order": {"agree": 9, "disagree": 0, "too_close_to_tell": 1}, "mean_difference": 0.596, "mean_absolute_difference_as_percent_of_the_mean_size": 22.6, "mean_absolute_difference_in_changes_between_members_as_percent_of_their_mean_size": 29.5}}}]}